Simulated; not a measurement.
{"material": "amorphous Ti₅₄Nb₂₈Ta₁₈ oxide", "family": "optical oxide films and glasses", "design": {"base": "Ti", "second": "Ta", "second_percent": 18, "third": "Nb", "third_percent": 28, "fourth": null, "fourth_percent": 0}, "nominal_atomic_percent": {"Nb": 8.67, "O": 69.04, "Ta": 5.57, "Ti": 16.72}, "method": "One cell of this glass, which learned potentials quenched from the melt and DFT then relaxed. One cell's values scatter about the glass's. Springs kept the hot anions from pairing. So fast a quench leaves more disorder than a real glass has, and the composition may really crystallise or unmix. VASP then calculated the cells in r²SCAN+rVV10 at one k-point, without spin. A cell counts as relaxed if no force is over 0.15 eV/Å. A learned potential proposes how the ions follow a strain or a field, and directions in which it slides are pinned. That can leave one cell's modulus a fifth too high. The moduli are Voigt's averages, an upper bound. Neighbours are counted within 1.32 times the cation's usual distance to its three nearest anions, and their means are over the cations. The mean bond length averages each kind of bond's median. The formation energy is from the elements' crystals and molecules, whose runs had their own cutoff and k-meshes, with no correction. The electrons' responses are plain r²SCAN's. The spectrum is of independent electrons on a finer mesh, with the empty bands raised by HSE06's shift. Tauc's line is fitted where α is 30,000 to 200,000 per cm, and no gap is given where it ends well below the cells' lowest transitions. The index is at 633 nm, from ε∞ in a finite field, with that spectrum's dispersion.", "check_against_measurements": {"summary": "Against measurements on dense films and bulk glasses of oxides and oxynitrides, this method's mean error, and its root-mean-square error in a change, were: density 1% low and 5% (45 cases); Young's modulus 18% low and 21% (29 cases); index 1% high and 3% (34 cases); dielectric constant κ 3% low and 37% (76 cases); Tauc gap 13% low and 23% (31 cases, and 1 with no value). Over amorphous materials of all sorts, they were 1% high and 2% for 50 bond lengths, and 1% high and 13% for 53 coordination numbers. No formation energy or thermal conductivity was compared.", "properties": {"density": {"bar": "met", "least_change_taken_as_resolved": "12%"}, "Young's modulus": {"bar": "missed, with an error in a change of 21% (23% among films), against a bar of 11% and 64% for predicting no change", "least_change_taken_as_resolved": "26%"}, "refractive index": {"bar": "missed, with an error in a change of 4.1% among films, against a bar of 3.5% and 19% for predicting no change", "least_change_taken_as_resolved": "7%"}, "dielectric constant κ": {"bar": "missed, with an error in a change of 37% (45% among films), against a bar of 15% and 90% for predicting no change", "least_change_taken_as_resolved": "57%"}, "Tauc gap": {"bar": "missed, with an error in a change of 23%, against a bar of 9% and 39% for predicting no change", "least_change_taken_as_resolved": "26%"}, "mean bond length": {"bar": "missed, with an error in a change of 2.7% among films, against a bar of 2% and 22% for predicting no change", "least_change_taken_as_resolved": "4%"}, "mean coordination number": {"bar": "missed, with an error in a change of 13% (15% among films), against a bar of 10% and 69% for predicting no change", "least_change_taken_as_resolved": "17%"}}}, "atoms_in_the_cell": {"Nb": 8, "O": 67, "Ta": 6, "Ti": 16}, "density_g_per_cm3": 5.006, "youngs_modulus_gpa": 96.452, "mean_coordination": 5.6, "mean_bond_length_angstrom": 1.947, "formation_energy_ev_per_atom": -3.107, "bulk_modulus_gpa": 71.778, "shear_modulus_gpa": 37.793, "failures": [], "structure_from_the_learned_potential": {"cubic_cell_side_angstrom": 10.674, "positions_angstrom": {"Nb": [[0.532, 0.956, 2.409], [3.187, 10.421, 3.837], [8.198, 0.197, 2.086], [0.884, 6.784, 2.519], [1.708, 0.247, 8.166], [7.337, 10.367, 6.606], [6.29, 4.801, 7.291], [3.197, 4.671, 6.182]], "O": [[5.413, 3.057, 3.528], [7.687, 6.118, 0.73], [5.454, 7.542, 0.094], [1.821, 5.109, 8.087], [3.475, 2.962, 1.167], [9.724, 5.929, 9.237], [4.719, 9.433, 3.155], [9.531, 1.866, 1.733], [9.282, 4.617, 5.499], [1.276, 0.437, 4.129], [10.264, 2.47, 4.927], [1.37, 9.076, 7.702], [2.534, 1.695, 9.173], [2.29, 10.128, 10.164], [1.808, 8.221, 1.718], [1.093, 4.522, 10.641], [1.065, 3.029, 2.896], [6.398, 5.086, 9.215], [3.895, 5.485, 10.166], [7.614, 3.479, 7.336], [3.95, 1.044, 4.777], [10.248, 6.923, 6.52], [1.108, 1.927, 0.63], [10.491, 0.434, 9.14], [5.119, 3.539, 6.312], [7.448, 9.157, 2.319], [10.556, 9.391, 5.5], [8.794, 9.32, 7.446], [7.465, 6.472, 7.315], [10.145, 8.623, 9.97], [2.759, 9.185, 5.25], [4.743, 1.075, 0.597], [5.409, 4.603, 1.664], [1.052, 7.392, 4.219], [1.844, 7.346, 9.862], [2.725, 7.07, 6.602], [8.366, 0.322, 0.15], [5.17, 7.935, 5.322], [5.951, 9.23, 7.359], [9.666, 3.196, 9.893], [7.643, 4.569, 3.044], [4.393, 5.453, 7.551], [6.11, 1.064, 6.144], [0.143, 10.217, 1.309], [7.533, 0.542, 8.545], [7.27, 9.52, 4.947], [6.712, 5.309, 5.364], [3.549, 10.661, 7.289], [10.492, 3.368, 7.594], [0.895, 0.901, 6.7], [4.079, 5.173, 4.61], [6.737, 1.202, 2.417], [5.592, 10.124, 9.888], [1.466, 4.783, 5.253], [10.138, 5.369, 3.112], [8.293, 7.213, 4.187], [2.845, 2.836, 6.509], [7.735, 8.327, 9.637], [8.834, 1.041, 6.279], [2.571, 0.46, 2.093], [5.147, 1.94, 8.514], [9.503, 0.24, 3.527], [6.626, 2.691, 0.188], [2.131, 5.428, 2.287], [6.158, 6.688, 2.968], [4.188, 7.916, 8.43], [9.926, 7.119, 1.413]], "Ta": [[6.214, 8.417, 3.727], [8.559, 6.316, 5.818], [5.673, 5.716, 0.134], [5.431, 2.589, 1.661], [1.053, 8.016, 6.101], [4.432, 1.707, 6.732]], "Ti": [[8.943, 9.872, 9.119], [5.845, 8.571, 9.246], [1.885, 3.815, 1.395], [4.113, 8.58, 6.639], [6.236, 1.208, 9.729], [0.206, 4.536, 9.041], [0.203, 4.054, 4.264], [8.318, 6.054, 2.548], [9.009, 7.107, 10.379], [10.367, 0.467, 5.29], [1.196, 8.789, 0.084], [9.208, 2.938, 6.522], [2.994, 6.371, 8.837], [2.914, 1.142, 0.21], [5.762, 4.826, 3.765], [9.949, 1.665, 10.56]]}}, "structure_relaxed_by_dft": {"cubic_cell_side_angstrom": 10.675, "positions_angstrom": {"Nb": [[0.537, 0.977, 2.419], [3.182, 10.411, 3.835], [8.212, 0.225, 2.088], [0.888, 6.779, 2.523], [1.741, 0.224, 8.169], [7.339, 10.362, 6.614], [6.291, 4.807, 7.303], [3.19, 4.668, 6.198]], "O": [[5.375, 3.067, 3.543], [7.679, 6.117, 0.737], [5.443, 7.55, 0.119], [1.837, 5.113, 8.066], [3.485, 2.963, 1.149], [9.733, 5.936, 9.243], [4.717, 9.426, 3.155], [9.538, 1.887, 1.737], [9.269, 4.601, 5.464], [1.277, 0.427, 4.132], [10.268, 2.453, 4.916], [1.387, 9.055, 7.715], [2.557, 1.685, 9.178], [2.281, 10.128, 10.174], [1.774, 8.254, 1.752], [1.128, 4.532, 10.599], [1.093, 3.02, 2.88], [6.395, 5.103, 9.225], [3.892, 5.466, 10.18], [7.603, 3.463, 7.338], [3.946, 1.026, 4.793], [10.252, 6.888, 6.534], [1.122, 1.941, 0.619], [10.488, 0.432, 9.157], [5.107, 3.548, 6.294], [7.44, 9.188, 2.311], [10.574, 9.371, 5.504], [8.799, 9.332, 7.457], [7.455, 6.475, 7.319], [10.139, 8.62, 9.965], [2.757, 9.175, 5.247], [4.761, 1.064, 0.624], [5.384, 4.616, 1.691], [1.053, 7.352, 4.235], [1.856, 7.35, 9.888], [2.741, 7.046, 6.593], [8.362, 0.355, 0.147], [5.164, 7.945, 5.311], [5.953, 9.213, 7.356], [9.693, 3.22, 9.893], [7.641, 4.528, 3.035], [4.399, 5.444, 7.566], [6.13, 1.075, 6.143], [0.12, 10.256, 1.298], [7.514, 0.531, 8.545], [7.271, 9.504, 4.956], [6.706, 5.312, 5.37], [3.57, 10.656, 7.294], [10.478, 3.395, 7.566], [0.892, 0.886, 6.726], [4.064, 5.201, 4.619], [6.762, 1.249, 2.425], [5.515, 10.143, 9.827], [1.461, 4.765, 5.245], [10.145, 5.361, 3.09], [8.298, 7.203, 4.18], [2.832, 2.832, 6.529], [7.725, 8.356, 9.669], [8.84, 1.035, 6.279], [2.562, 0.476, 2.1], [5.158, 1.959, 8.509], [9.501, 0.257, 3.539], [6.602, 2.725, 0.177], [2.138, 5.434, 2.264], [6.168, 6.674, 2.967], [4.195, 7.894, 8.432], [9.942, 7.106, 1.384]], "Ta": [[6.229, 8.419, 3.71], [8.556, 6.304, 5.811], [5.681, 5.725, 0.152], [5.432, 2.603, 1.671], [1.06, 7.983, 6.112], [4.444, 1.718, 6.716]], "Ti": [[8.946, 9.895, 9.137], [5.834, 8.575, 9.255], [1.9, 3.822, 1.363], [4.122, 8.577, 6.637], [6.227, 1.216, 9.732], [0.218, 4.547, 9.009], [0.208, 4.035, 4.244], [8.316, 6.008, 2.546], [9.007, 7.11, 10.381], [10.375, 0.446, 5.302], [1.184, 8.788, 0.091], [9.187, 2.939, 6.505], [3.006, 6.361, 8.857], [2.932, 1.135, 0.216], [5.718, 4.84, 3.784], [9.968, 1.682, 10.561]]}}, "run_times": ["melt and quench on the learned potential PET-MAD-S 1.6 (with VASP's single points, to correct its pressure), 6 runs (97 to 100 atoms): 4,938 to 10,208 s each on 4 vCPUs (AMD EPYC, Intel Xeon).", "r²SCAN+rVV10 relaxation in VASP, 6 runs (97 to 100 atoms): 317 to 8,327 s each on 16 vCPUs (AMD EPYC, Intel Xeon).", "r²SCAN response to a field in VASP, 4 runs (97 to 100 atoms): 1,441 to 2,931 s each on 16 vCPUs (AMD EPYC, Intel Xeon).", "r²SCAN+rVV10 force constants in VASP, 4 runs (97 to 100 atoms): 830 to 1,183 s each on 16 vCPUs (AMD EPYC, Intel Xeon).", "r²SCAN+rVV10 elastic constants in VASP, 6 runs (97 to 100 atoms): 899 to 2,507 s each on 16 vCPUs (AMD EPYC, Intel Xeon).", "HSE06 levels in VASP, 4 runs (97 to 100 atoms): 262 to 595 s each on 16 vCPUs (AMD EPYC, Intel Xeon).", "r²SCAN optical spectrum in VASP, 4 runs (97 to 100 atoms): 506 to 1,056 s each on 16 vCPUs (AMD EPYC, Intel Xeon)."]}